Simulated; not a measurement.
{"property": "binding energies and charge levels of a defect pair", "host": "monoclinic ZrO₂", "formula": "ZrO2", "space_group": "P2_1/c", "defect": "C on a site of O next to Ti on a site of Zr", "symbol": "C_O–Ti_Zr", "method": "The defects' values and the gaps are calculated by DFT, and not measured. The main ones are the hybrid HSE06's, with PBE0's and r²SCAN's beside them where those were obtained. The program is the DFT code, a plane-wave PAW code, at 420 eV, with one mean-value k-point in each supercell. In every functional the cell is held at r²SCAN's lattice, and the host's sites and the distances between them are r²SCAN's. At each charge r²SCAN relaxed many starts in the small cell (sites, bonds made or broken, spins and random moves), and the best of those in the main cell. HSE06 then relaxed the best few at the charges that might be stable, with further starts where a carrier might settle on one atom. PBE0, whose gap is wider, relaxed HSE06's lowest states again. Charged cells have Kumagai and Oba's correction (Phys. Rev. B 89, 195205), by our own code, with the static permittivity. Band edges are the perfect crystal's in the same functional, a hybrid's from a coarse mesh plus r²SCAN's change to a fine one, and they aren't shifted to the measured gap. As a check of the size, r²SCAN's lowest structures were relaxed again in the large cell. There is no spin–orbit coupling, dispersion term or vibrational energy. Each run's spin is collinear and fixed. Open shells with no net spin were tried only on dangling bonds in a covalent crystal, or where some moments had turned over by themselves. Holes on separate anions were mostly tried only with parallel spins, so their net spin is undecided.", "known_error": "Against 60 measured levels of pairs, most of them in Si and none a deep one in an oxide, this method's HSE06 missed by 0.09 eV on average and by at most 0.42, so close levels or spins may be in the wrong order, and 14 of the 60 came out metastable or at or beyond a band's edge. Against 18 measured binding energies HSE06 missed by 0.21 eV on average and by at most 0.74, nearly always binding too strongly. Other functionals' values weren't checked against measurements. Levels in wide-gap oxides and nitrides are probably less sure, since they move with the share of exact exchange. The large cell moved about 95% of r²SCAN's levels and bindings by 0.09 eV or less, though it tends to move a layered host's further. Searching 61 defects again, with three times the random moves, found a lower state in HSE06 for 5 of them, by 0.2 to 0.5 eV, and at 7 of 183 stable charges.", "definitions": "The two parts are nearest neighbours of their kinds of site, and an interstitial lies beside its partner or on an atom beside it. A binding energy is the separate parts' energy less the pair's, so it's positive where they attract. At a fixed charge the parts share it in the cheapest way that their counted states allow, which may leave a hole (h⁺) or an electron (e⁻) to the crystal. At a given Fermi level each has its own stable charge, and electrons come and go at that level. A neutral defect is the lowest of its neutral state and its charged ones with their carriers given to the crystal, at the band's edge or self-trapped. Each charge has the lowest sites, shape and spin that were found for it, so a level may join states on unlike sites. Levels are thermodynamic. Stable charges, structures and unlabelled values are HSE06's. A level at or just beyond an edge is of a localised state, and may lie inside the real gap, above all where HSE06's is too narrow. Another functional's values are for the same charges, from its own valence band, and may lie outside its own gap. They're left out where no such state was obtained in it, or its lowest isn't counted. A state isn't counted if a carrier has over 30% of its weight spread on the far half of the atoms, so shallow, hydrogen-like levels are missing, and such a donor or acceptor shows as charged across the gap. Nor is one in which the host breaks down at an extreme charge, by joining its anions with more holes than the parts bring or by further atoms leaving their sites, though most that have a milder charge's shape do count, as do most pairs with v_O at +2. Such states weren't searched in full. A state's energy is its cell's less the perfect cell's, with its electrons exchanged at the valence band's top and no reservoir for its atoms. Its nearest atoms are in Å from its middle. An atom's moment is the spin in its share of the cell, which can be a neighbour's dangling bond's. A small v is a vacancy.", "notes_with_values_in_HSE06_unless_they_name_another_method": ["Some of these results are doubtful; see the notes after them."], "band_gap_eV": {"HSE06": 5.21, "PBE0": 5.97, "r2SCAN": 4.16}, "binding_energies": {"at_fixed_charge": [{"reaction": "C_O(+6) + Ti_Zr(0) → C_O–Ti_Zr(+6)", "binding_eV": {"HSE06": 0.72, "PBE0": 0.75, "r2SCAN": 0.7, "r2SCAN_in_the_large_cell": 0.67}}, {"reaction": "C_O(+4) + Ti_Zr(0) → C_O–Ti_Zr(+4)", "binding_eV": {"HSE06": 1.07, "PBE0": 1.07, "r2SCAN": 0.8, "r2SCAN_in_the_large_cell": 0.8}}, {"reaction": "C_O(+2) + Ti_Zr(0) → C_O–Ti_Zr(+2)", "binding_eV": {"HSE06": 1.63, "PBE0": 1.63, "r2SCAN": 1.38, "r2SCAN_in_the_large_cell": 1.38}}, {"reaction": "C_O(-2) + Ti_Zr(0) → C_O–Ti_Zr(-2)", "binding_eV": {"HSE06": 0.54, "PBE0": 0.54, "r2SCAN": 0.51, "r2SCAN_in_the_large_cell": 0.52}}, {"reaction": "C_O(-2) + Ti_Zr(-1) → C_O–Ti_Zr(-3)", "binding_eV": {"HSE06": -0.51, "PBE0": -0.51, "r2SCAN": -0.43, "r2SCAN_in_the_large_cell": -0.43}}], "by_fermi_level_in_HSE06": [{"fermi_level": "the host's own trapped hole's", "reaction": "C_O(+6) + Ti_Zr(+2) + 2 e⁻ → C_O–Ti_Zr(+6)", "doubt": "Undecided, since in HSE06 it would move by -1.1 eV with the rearranged states that aren't counted.", "binding_eV": {"HSE06": 0.45}}, {"fermi_level": "mid-gap", "reaction": "C_O(+3) + Ti_Zr(0) + e⁻ → C_O–Ti_Zr(+2)", "binding_eV": {"HSE06": 1.2}}, {"fermi_level": "the conduction band's bottom", "reaction": "C_O(-2) + Ti_Zr(-2) → C_O–Ti_Zr(-3) + e⁻", "binding_eV": {"HSE06": -0.61}}], "between_neutral_defects_in_HSE06": {"binding_eV": {"HSE06": 0.96}, "with_their_carriers_in_the_crystal": []}, "further_apart_in_r2SCAN": {"charge": -2, "about": "Some pairings beyond nearest neighbours, on the nearest pair's kinds of site, each relaxed once at its spin, with no search. A negative energy means that it's bound more strongly.", "pairings": [{"sites_apart_Å": 3.88, "energy_above_the_nearest_pair_eV": {"r2SCAN": 0.41}}, {"sites_apart_Å": 4.05, "energy_above_the_nearest_pair_eV": {"r2SCAN": 0.52}}, {"sites_apart_Å": 4.27, "energy_above_the_nearest_pair_eV": {"r2SCAN": 0.47}}, {"sites_apart_Å": 4.4, "energy_above_the_nearest_pair_eV": {"r2SCAN": 0.51}}, {"sites_apart_Å": 4.47, "energy_above_the_nearest_pair_eV": {"r2SCAN": 0.47}}, {"sites_apart_Å": 4.52, "energy_above_the_nearest_pair_eV": {"r2SCAN": 0.3}}, {"sites_apart_Å": 4.63, "energy_above_the_nearest_pair_eV": {"r2SCAN": 0.48}}, {"sites_apart_Å": 4.94, "energy_above_the_nearest_pair_eV": {"r2SCAN": 0.46}}]}}, "stable_charges_in_HSE06": [6, 4, 2, -2, -3], "charge_transition_levels": [{"transition": "(+6/+4)", "above_valence_band_eV": {"HSE06": 2.3, "PBE0": 2.68, "r2SCAN": 1.55, "r2SCAN_in_the_large_cell": 1.56}, "below_conduction_band_in_HSE06_eV": 2.91}, {"transition": "(+4/+2)", "above_valence_band_eV": {"HSE06": 2.54, "PBE0": 2.92, "r2SCAN": 1.74, "r2SCAN_in_the_large_cell": 1.71}, "below_conduction_band_in_HSE06_eV": 2.67}, {"transition": "(+2/-2)", "above_valence_band_eV": {"HSE06": 3.2, "PBE0": 3.59, "r2SCAN": 2.41, "r2SCAN_in_the_large_cell": 2.41}, "below_conduction_band_in_HSE06_eV": 2.01}, {"transition": "(-2/-3)", "above_valence_band_eV": {"HSE06": 4.76, "PBE0": 5.14, "r2SCAN": 4.29, "r2SCAN_in_the_large_cell": 4.3}, "below_conduction_band_in_HSE06_eV": 0.45}], "levels_of_metastable_charges_between": [{"transition": "(+6/+5)", "above_valence_band_eV": {"HSE06": 2.77, "r2SCAN": 2.33}, "below_conduction_band_in_HSE06_eV": 2.43}, {"transition": "(+5/+4)", "above_valence_band_eV": {"HSE06": 1.82, "r2SCAN": 0.77}, "below_conduction_band_in_HSE06_eV": 3.38}, {"transition": "(+4/+3)", "above_valence_band_eV": {"HSE06": 2.63, "r2SCAN": 1.8}, "below_conduction_band_in_HSE06_eV": 2.58}, {"transition": "(+3/+2)", "above_valence_band_eV": {"HSE06": 2.45, "r2SCAN": 1.68}, "below_conduction_band_in_HSE06_eV": 2.76}, {"transition": "(+2/+1)", "above_valence_band_eV": {"HSE06": 3.4, "r2SCAN": 2.43}, "below_conduction_band_in_HSE06_eV": 1.81}, {"transition": "(+1/0)", "above_valence_band_eV": {"HSE06": 3.16, "r2SCAN": 2.56}, "below_conduction_band_in_HSE06_eV": 2.05}, {"transition": "(0/-1)", "above_valence_band_eV": {"HSE06": 3.4, "r2SCAN": 2.45}, "below_conduction_band_in_HSE06_eV": 1.81}, {"transition": "(-1/-2)", "above_valence_band_eV": {"HSE06": 2.84, "r2SCAN": 2.19}, "below_conduction_band_in_HSE06_eV": 2.37}], "parts_alone": {"C_O": {"stable_charges_in_HSE06": [6, 4, 3, -2], "charge_transition_levels": [{"transition": "(+6/+4)", "above_valence_band_eV": {"HSE06": 2.47, "PBE0": 2.84, "r2SCAN": 1.6, "r2SCAN_in_the_large_cell": 1.63}, "below_conduction_band_in_HSE06_eV": 2.73}, {"transition": "(+4/+3)", "above_valence_band_eV": {"HSE06": 2.59, "PBE0": 2.96, "r2SCAN": 1.79, "r2SCAN_in_the_large_cell": 1.76}, "below_conduction_band_in_HSE06_eV": 2.61}, {"transition": "(+3/-2)", "above_valence_band_eV": {"HSE06": 2.95, "PBE0": 3.34, "r2SCAN": 2.2, "r2SCAN_in_the_large_cell": 2.21}, "below_conduction_band_in_HSE06_eV": 2.26}], "levels_of_metastable_charges_between": [{"transition": "(+6/+5)", "above_valence_band_eV": {"HSE06": 3.04, "PBE0": 3.4, "r2SCAN": 2.19, "r2SCAN_in_the_large_cell": 2.17}, "below_conduction_band_in_HSE06_eV": 2.17}, {"transition": "(+5/+4)", "above_valence_band_eV": {"HSE06": 1.91, "PBE0": 2.28, "r2SCAN": 1.02, "r2SCAN_in_the_large_cell": 1.08}, "below_conduction_band_in_HSE06_eV": 3.3}, {"transition": "(+3/+2)", "above_valence_band_eV": {"HSE06": 3.04, "PBE0": 3.44, "r2SCAN": 2.27, "r2SCAN_in_the_large_cell": 2.24}, "below_conduction_band_in_HSE06_eV": 2.17}, {"transition": "(+2/+1)", "above_valence_band_eV": {"HSE06": 2.88, "PBE0": 3.27, "r2SCAN": 2.08, "r2SCAN_in_the_large_cell": 2.09}, "below_conduction_band_in_HSE06_eV": 2.32}, {"transition": "(+1/0)", "above_valence_band_eV": {"HSE06": 3.0, "PBE0": 3.4, "r2SCAN": 2.45, "r2SCAN_in_the_large_cell": 2.46}, "below_conduction_band_in_HSE06_eV": 2.2}, {"transition": "(0/-1)", "above_valence_band_eV": {"HSE06": 3.06, "PBE0": 3.43, "r2SCAN": 2.12, "r2SCAN_in_the_large_cell": 2.12}, "below_conduction_band_in_HSE06_eV": 2.15}, {"transition": "(-1/-2)", "above_valence_band_eV": {"HSE06": 2.76, "PBE0": 3.15, "r2SCAN": 2.1, "r2SCAN_in_the_large_cell": 2.12}, "below_conduction_band_in_HSE06_eV": 2.45}]}, "Ti_Zr": {"stable_charges_in_HSE06": [2, 1, 0, -1, -2], "charge_transition_levels": [{"transition": "(+2/+1)", "above_valence_band_eV": {"HSE06": 0.23, "PBE0": 0.61}, "below_conduction_band_in_HSE06_eV": 4.98}, {"transition": "(+1/0)", "above_valence_band_eV": {"HSE06": 0.39, "PBE0": 0.78, "r2SCAN": -0.24}, "below_conduction_band_in_HSE06_eV": 4.82}, {"transition": "(0/-1)", "above_valence_band_eV": {"HSE06": 3.71, "PBE0": 4.09, "r2SCAN": 3.35, "r2SCAN_in_the_large_cell": 3.35}, "below_conduction_band_in_HSE06_eV": 1.5}, {"transition": "(-1/-2)", "above_valence_band_eV": {"HSE06": 5.11, "PBE0": 5.51, "r2SCAN": 4.25, "r2SCAN_in_the_large_cell": 4.25}, "below_conduction_band_in_HSE06_eV": 0.1}]}}, "states": [{"method": "HSE06", "charge": 6, "stable_for_fermi_levels_eV": [0.0, 2.3], "net_spin_μB": 0, "structure": "One O lies between the sites, with 1 C at 1.27 Å, 2 Zr at 2.13 to 2.75 Å and 3 O at 2.21 to 2.57 Å. One C lies between the sites, with 3 O at 1.26 to 1.29 Å and 2 Zr at 2.53 to 2.84 Å. One Ti lies 0.35 Å from a 7-fold site of Zr, with 6 O at 1.79 to 2.31 Å. A 3-fold site of O is empty, 1.24 Å from the O, 2.11 Å from the C and 2.36 Å from the Ti. A 3-fold site of O is empty, 1.76 Å from the O, 2.36 Å from the C and 4.84 Å from the Ti. The two empty sites are 2.85 Å apart.", "energy_eV": {"HSE06": 1994.193}, "of_which_Kumagai_Oba_correction_eV": 2.34, "nearest_atoms": ["O -0.27 0.28 -0.41", "C -0.34 0.78 0.75", "Ti 1.03 -1.84 1.51", "O -0.21 0.08 1.79", "O -0.72 2.01 0.89", "O -0.62 -2.39 1.07", "O 1.52 -3.04 2.85", "O 1.90 -3.11 0.32", "O 2.22 -0.57 0.43", "Zr 1.65 0.61 -1.28", "Zr -1.75 -2.02 -0.74", "O -2.46 2.12 -2.21", "O 1.83 -0.55 3.09", "Zr -1.25 0.92 -3.46", "Zr -1.82 3.44 -0.68", "O 0.49 -0.07 -2.84", "Zr -2.48 1.05 2.08", "O 1.98 2.05 0.23", "O -0.42 -3.36 -1.45", "O 0.03 4.15 -0.40", "O -0.03 2.45 -3.99", "O -2.80 -0.42 0.55", "O -2.31 -0.56 -2.12"], "next_state_found": {"method": "HSE06", "higher_by_eV": {"HSE06": 0.29}, "net_spin_μB": 0, "structure": "One O lies between the sites, with 1 C at 1.27 Å, 3 O at 2.17 to 2.61 Å and 2 Zr at 2.27 to 2.47 Å. One O lies between the sites, with 1 C at 1.27 Å, 1 Ti at 2.17 Å, 5 O at 2.22 to 2.84 Å and 1 Zr at 2.33 Å. One Ti lies between the sites, with 6 O at 1.79 to 2.17 Å, 1 C at 2.73 Å and 1 Zr at 2.83 Å. One C lies between the sites, with 3 O at 1.27 to 1.28 Å, 1 Ti at 2.73 Å and 1 Zr at 2.86 Å. A 7-fold site of Zr is empty, 1.73 Å from the O, 1.33 Å from the O and 1.57 Å from the Ti. A 3-fold site of O is empty, 3.25 Å from the O, 1.02 Å from the O and 2.20 Å from the Ti. A 4-fold site of O is empty, 1.02 Å from the O, 3.07 Å from the O and 3.52 Å from the Ti. A 3-fold site of O is empty, 1.63 Å from the O, 1.73 Å from the O and 3.39 Å from the Ti."}}, {"method": "HSE06", "charge": 5, "stable_for_fermi_levels_eV": null, "net_spin_μB": 1, "structure": "One C lies between the sites, with 3 O at 1.27 to 1.28 Å and 2 Zr at 2.51 to 2.87 Å. One Ti lies on a 7-fold site of Zr, with 6 O at 1.92 to 2.27 Å. A 3-fold site of O is empty, 2.46 Å from the C and 4.80 Å from the Ti. Those two atoms are 2.86 Å apart. Its largest moments, in μB, are 0.90 on Ti.", "energy_eV": {"HSE06": 1996.966}, "of_which_Kumagai_Oba_correction_eV": 1.641}, {"method": "HSE06", "charge": 4, "stable_for_fermi_levels_eV": [2.3, 2.54], "net_spin_μB": 0, "structure": "One C lies between the sites, with 2 O at 1.26 to 1.29 Å and 1 Ti at 2.09 Å. One Ti lies between the sites, with 5 O at 1.86 to 2.17 Å and 1 C at 2.09 Å. A 7-fold site of Zr is empty, 1.04 Å from the C and 1.18 Å from the Ti. A 3-fold site of O is empty, 2.12 Å from the C and 3.06 Å from the Ti. The two empty sites are 2.07 Å apart. Those two atoms are 2.09 Å apart.", "energy_eV": {"HSE06": 1998.789}, "of_which_Kumagai_Oba_correction_eV": 0.976, "nearest_atoms": ["C -0.36 -0.87 -0.19", "Ti 1.47 0.05 0.26", "O -0.98 -1.53 0.69", "O -0.70 -0.98 -1.43", "O 1.11 1.37 1.52", "O 1.56 -1.17 1.72", "O 1.99 -1.33 -0.97", "O 1.42 1.39 -1.15", "O 3.48 0.79 -0.05", "O -3.42 1.42 -0.98", "Zr -2.72 2.66 0.66", "Zr -2.31 0.27 -2.24", "O -1.77 1.68 2.26", "O -0.96 1.68 -2.75", "O -0.87 3.50 0.78", "Zr 2.63 2.67 0.58", "Zr 3.04 0.31 -2.22", "O -3.30 -1.28 -0.88"], "next_state_found": {"method": "HSE06", "higher_by_eV": {"HSE06": 0.07}, "net_spin_μB": 0, "structure": "One O lies between the sites, with 1 C at 1.27 Å, 4 O at 2.22 to 2.81 Å and 2 Zr at 2.28 to 2.39 Å. One Ti lies 0.53 Å from a 7-fold site of Zr, with 6 O at 1.88 to 2.65 Å and 1 C at 2.08 Å. One C lies between the sites, with 2 O at 1.27 Å and 1 Ti at 2.08 Å. A 3-fold site of O is empty, 1.78 Å from the O, 2.42 Å from the Ti and 1.56 Å from the C. A 3-fold site of O is empty, 1.40 Å from the O, 4.09 Å from the Ti and 2.58 Å from the C. The two empty sites are 2.80 Å apart."}}, {"method": "HSE06", "charge": 3, "stable_for_fermi_levels_eV": null, "net_spin_μB": 1, "structure": "One C lies between the sites, with 2 O at 1.29 to 1.33 Å and 1 Ti at 1.96 Å. One Ti lies 0.90 Å from a 7-fold site of Zr, with 5 O at 1.91 to 2.59 Å and 1 C at 1.96 Å. A 3-fold site of O is empty, 2.00 Å from the C and 2.77 Å from the Ti. Those two atoms are 1.96 Å apart. Its largest moments, in μB, are 0.39 on Ti and 0.30 on C.", "energy_eV": {"HSE06": 2001.418}, "of_which_Kumagai_Oba_correction_eV": 0.497}, {"method": "HSE06", "charge": 2, "stable_for_fermi_levels_eV": [2.54, 3.2], "net_spin_μB": 0, "structure": "One C lies between the sites, with 2 O at 1.44 to 1.46 Å, 1 Ti at 1.96 Å and 2 Zr at 2.45 to 2.76 Å. One Ti lies 0.39 Å from a 7-fold site of Zr, with 1 C at 1.96 Å and 6 O at 1.96 to 2.35 Å. A 3-fold site of O is empty, 1.05 Å from the C and 2.34 Å from the Ti. Those two atoms are 1.96 Å apart.", "energy_eV": {"HSE06": 2003.864}, "of_which_Kumagai_Oba_correction_eV": 0.184, "nearest_atoms": ["C -0.62 -0.09 -0.31", "Ti 1.09 0.85 -0.17", "O -0.93 1.31 -0.33", "O -0.28 -0.25 -1.72", "O 1.45 2.24 1.17", "O 2.28 -0.34 -1.21", "O 1.76 -0.29 1.38", "O 1.81 2.30 -1.47", "Zr -2.27 -1.85 0.12", "Zr 0.34 -1.45 2.46", "O -1.38 -2.44 1.97", "O -2.99 -0.38 -1.25", "O -0.88 0.08 3.06", "O -0.96 -3.26 -0.58", "Zr -1.82 1.16 -2.46", "O 1.38 -2.96 1.17"], "next_state_found": {"method": "HSE06", "higher_by_eV": {"HSE06": 0.1}, "net_spin_μB": 0, "structure": "One C lies between the sites, with 2 O at 1.39 to 1.46 Å, 1 Ti at 1.91 Å and 1 Zr at 2.28 Å. One Ti lies 0.49 Å from a 7-fold site of Zr, with 1 C at 1.91 Å and 6 O at 1.93 to 2.35 Å. A 3-fold site of O is empty, 1.27 Å from the C and 2.47 Å from the Ti. Those two atoms are 1.91 Å apart."}}, {"method": "HSE06", "charge": 1, "stable_for_fermi_levels_eV": null, "net_spin_μB": 1, "structure": "One C lies 0.77 Å from a 3-fold site of O, with 1 O at 1.37 Å, 1 Ti at 1.97 Å and 2 Zr at 2.39 to 2.69 Å. One Ti lies 0.30 Å from a 7-fold site of Zr, with 1 C at 1.97 Å and 6 O at 1.98 to 2.27 Å. Those two atoms are 1.97 Å apart. Its largest moments, in μB, are 0.59 on C and 0.12 on O.", "energy_eV": {"HSE06": 2007.266}, "of_which_Kumagai_Oba_correction_eV": 0.012}, {"method": "HSE06", "charge": 0, "stable_for_fermi_levels_eV": null, "net_spin_μB": 0, "structure": "One C lies 0.52 Å from a 4-fold site of O, with 1 O at 1.50 Å, 1 Ti at 1.95 Å and 3 Zr at 2.25 to 2.39 Å. One Ti lies on a 7-fold site of Zr, with 6 O at 1.88 to 2.67 Å and 1 C at 1.95 Å. Those two atoms are 1.95 Å apart.", "energy_eV": {"HSE06": 2010.423}, "of_which_Kumagai_Oba_correction_eV": 0}, {"method": "HSE06", "charge": -1, "stable_for_fermi_levels_eV": null, "net_spin_μB": 1, "structure": "One C lies on a 4-fold site of O, with 1 Ti at 2.00 Å, 3 Zr at 2.26 to 2.35 Å and 6 O at 2.57 to 2.92 Å. One Ti lies on a 7-fold site of Zr, with 6 O at 1.91 to 2.42 Å and 1 C at 2.00 Å. Those two atoms are 2.00 Å apart. Its largest moments, in μB, are 0.70 on C.", "energy_eV": {"HSE06": 2013.818}, "of_which_Kumagai_Oba_correction_eV": 0.143}, {"method": "HSE06", "charge": -2, "stable_for_fermi_levels_eV": [3.2, 4.76], "net_spin_μB": 0, "structure": "One C lies on a 4-fold site of O, with 1 Ti at 1.86 Å, 3 Zr at 2.17 to 2.22 Å and 5 O at 2.66 to 2.77 Å. One Ti lies 0.35 Å from a 7-fold site of Zr, with 1 C at 1.86 Å and 6 O at 1.97 to 2.67 Å. Those two atoms are 1.86 Å apart.", "energy_eV": {"HSE06": 2016.656}, "of_which_Kumagai_Oba_correction_eV": 0.423, "nearest_atoms": ["C -0.48 0.64 0.48", "Ti 0.48 -0.64 -0.48", "O 2.25 0.21 -0.40", "O 1.34 -1.57 1.17", "O -0.09 0.53 -2.15", "O -0.98 -2.02 0.26", "Zr -2.08 -0.43 1.47", "Zr 0.11 2.16 1.91", "Zr -1.63 1.67 -1.12", "O 1.72 -2.42 -1.45", "O -2.97 0.26 -0.38", "O -0.69 -2.03 -2.44", "O -1.03 3.28 0.27", "O -1.00 0.60 3.19", "O 1.87 1.06 2.25"], "next_state_found": {"method": "HSE06", "higher_by_eV": {"HSE06": 0.02}, "net_spin_μB": 0, "structure": "One C lies on a 4-fold site of O, with 1 Ti at 1.91 Å, 3 Zr at 2.18 to 2.26 Å and 4 O at 2.70 to 2.77 Å. One Ti lies on a 7-fold site of Zr, with 1 C at 1.91 Å and 6 O at 1.98 to 2.51 Å. Those two atoms are 1.91 Å apart."}}, {"method": "HSE06", "charge": -3, "stable_for_fermi_levels_eV": [4.76, 5.21], "net_spin_μB": 1, "structure": "One C lies on a 4-fold site of O, with 1 Ti at 2.08 Å, 3 Zr at 2.12 to 2.17 Å and 2 O at 2.67 to 2.74 Å. One Ti lies on a 7-fold site of Zr, with 1 C at 2.08 Å and 6 O at 2.08 to 2.55 Å. Those two atoms are 2.08 Å apart. Its largest moments, in μB, are 0.90 on Ti.", "energy_eV": {"HSE06": 2021.411}, "of_which_Kumagai_Oba_correction_eV": 0.876, "nearest_atoms": ["C -0.31 -0.67 -0.73", "Ti 0.31 0.67 0.73", "O 2.08 -0.38 1.02", "Zr -1.84 -1.77 0.23", "O 1.49 2.24 -0.06", "Zr 0.68 -2.18 -1.88", "O 1.08 1.41 2.61", "Zr -1.44 0.31 -2.31", "O -1.28 1.89 1.70", "O -0.81 -0.82 1.99", "O -0.93 1.98 -1.06", "O -2.79 -1.12 -1.62", "O 0.10 -0.80 -3.45", "O -0.83 -3.47 -0.94"], "next_state_found": {"method": "HSE06", "higher_by_eV": {"HSE06": 0.1}, "net_spin_μB": 1, "structure": "One C lies on a 4-fold site of O, with 1 Ti at 2.02 Å, 3 Zr at 2.11 to 2.16 Å and 2 O at 2.66 to 2.70 Å. One Ti lies 0.30 Å from a 7-fold site of Zr, with 1 C at 2.02 Å and 5 O at 2.03 to 2.30 Å. Those two atoms are 2.02 Å apart. Its largest moments, in μB, are 0.90 on Ti."}}], "search": {"charges_tried": [-4, -3, -2, -1, 0, 1, 2, 3, 4, 5, 6, 7, 8], "r2SCAN_relaxations_in_the_small_cell": 785, "r2SCAN_relaxations_in_the_main_cell": 88, "HSE06_relaxations": 47}, "host_crystal": {"lattice": "relaxed in r²SCAN", "primitive_cell_Å": ["5.1540 0.0000 -0.0098", "0.0000 5.2256 0.0000", "-0.8618 0.0000 5.2606"], "atoms_Å": ["Zr 0.9036 0.2201 1.5249", "Zr 3.3885 5.0055 3.7259", "Zr 3.8195 2.8328 1.0956", "Zr 0.4727 2.3927 4.1552", "O -0.1904 3.8812 2.7459", "O 4.4826 1.3444 2.5049", "O 4.0516 1.2684 5.1352", "O 0.2405 3.9572 0.1156", "O 1.6574 0.8734 3.4432", "O 2.6348 4.3522 1.8076", "O 2.2039 3.4861 4.4379", "O 2.0883 1.7394 0.8129"], "static_permittivity_in_r2SCAN_xx_yy_zz": [22.5, 21.0, 16.8], "supercells": {"small": {"atoms": 72, "nearest_image_Å": 9.6}, "main": {"atoms": 144, "nearest_image_Å": 12.5, "matrix": [[-1, -2, -1], [1, -2, 1], [-2, 1, 1]], "k_point": [0.23, -0.23, 0.208]}, "large": {"atoms": 288, "nearest_image_Å": 16}}}, "notes_on_the_results": {"notes_with_values_in_HSE06_unless_they_name_another_method": ["C_O–Ti_Zr(+6) has more of the host's atoms off their sites than at -2, so its further carriers may be held by the rearranged host as much as by the defect.", "C_O–Ti_Zr(+6) fits a point charge poorly, so its correction may be off by 0.2 eV, by a rough estimate.", "C_O–Ti_Zr(-3) has more electrons than such parts usually hold, near the conduction band, so some may be the host's own.", "C_O(+6) has a charge correction of 2.8 eV, so its energy is less sure.", "C_O(+6) fits a point charge poorly, so its correction may be off by 0.2 eV, by a rough estimate.", "C_O(+4) has more of the host's atoms off their sites than at -2, so its further carriers may be held by the rearranged host as much as by the defect.", "C_O(+2) has another spin within 0.1 eV, so its spin is undecided.", "Ti_Zr(+2) has a state in which atoms of the host have joined or left their sites to take the further holes, which isn't counted. It would lie under the less positive charges for a Fermi level below 0.83 eV. The state that is given lies 1.04 eV above it.", "Ti_Zr(+3) has a state in which atoms of the host have joined or left their sites to take the further holes, which isn't counted. It would lie under the less positive charges for a Fermi level below 0.62 eV.", "In HSE06 the host traps a hole by itself, 0.17 eV from the band's edge, so a further one that a defect holds no more than 0.05 eV deeper isn't counted."]}, "run_times": ["search of many r²SCAN relaxations, four at a time, in the small cell, 16 runs (72 atoms): 720 to 2,014 s each on 16 vCPUs (AMD EPYC, Intel Xeon).", "r²SCAN relaxation, in the main cell, 97 runs: 39 to 330 s each on 8 vCPUs (AMD EPYC, Intel Xeon).", "HSE06 band edges, in the primitive cell (12 atoms): 15 s on 32 vCPUs (AMD EPYC).", "r²SCAN band edges, in the primitive cell, 2 runs (12 atoms): 4 to 33 s each on 32 vCPUs (AMD EPYC).", "HSE06 relaxation, in the main cell, 48 runs: 7 to 23 s each on one H100.", "r²SCAN relaxation, in the large cell, 6 runs: 4 to 10 s each on one H100.", "PBE0 relaxation, in the main cell, 6 runs: 6 to 10 s each on one H100.", "PBE0 band edges, in the primitive cell (12 atoms): 13 s on 32 vCPUs (AMD EPYC)."]}